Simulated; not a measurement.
{"formula": "Ba8Mn8O21", "space_group": "Pm", "property": "orbital make-up of the electronic states", "method": {"name": "r²SCAN+U (U = 1.7 eV on Mn), with Löwdin's projections of the states", "program": "our DFT code", "known_error": "In our tests on eleven compounds of Cr to Ni, VASP's U, which acts on other orbitals than our DFT code's, gave the d states 1 to 9 points more of the valence edge, in one made the lowest empty state another band's, and moved the d states' centre up by up to 0.4 eV and the anion's p down by up to 0.6 in the five where those were compared, while another choice of orbitals often changes a share by 10 to 60% of itself."}, "notes": ["Our DFT code projects the states on free atoms' orbitals, made orthogonal by Löwdin's method, and our own script averages over energy, so counts and shares are approximate.", "A shell's centre is the mean energy of the middle 80% of its filled states, over all its element's atoms, and its marks are the means around their 10% and 90% points. Its count includes its share of the bonds, so a formally empty shell has one too.", "What a shell has below the lowest energy that is counted, as in the 2s bands of N, O and F, is left out, so its count can be short.", "Energies are from the valence-band top, and states are counted down to −12 eV, or −17 for Ba 5p. A shell may have gaps between its marks, so its centre is a mean and needn't be a level. Weight in a distant band can pull a mark far out, and the centre too.", "The U lowers the filled states of the shell that it acts on and raises the empty ones, so these figures depend on its size.", "The shares of the highest filled and the lowest empty state are means over any states that are degenerate with them. Those within 0.3 eV can differ, since a flatter band nearby can outweigh that state.", "The rest of the states lies in shells that aren't named, such as most elements' outer s, or in no orbital, as between the atoms. Most metals' empty p shells aren't projected on, so their neighbours' counts and shares take in part of that weight.", "The empty d shell of Ba is projected on for the shares, and not for the counts.", "The d shell of Ba is wide enough to take in part of the neighbours' states, so its weight in the filled states can be too high.", "These states are calculated without spin–orbit coupling, which would split Ba 5p.", "The remaining notes are on the crystal's structure and ground state.", "In our tests on oxides, the gap in r²SCAN with a U missed measured ones by 0.5 eV on average, and was about as often too wide as too narrow.", "r²SCAN+U can choose the wrong magnetic order, or give one to a crystal that really has none."], "caution": "The crystal's structure or ground state is in some doubt; see the notes after the results.", "values": {"filled_shells": {"Ba 5p": {"electrons_per_atom": 5.9, "centre_eV": -11.44, "lower_mark_eV": -11.8, "upper_mark_eV": -10.2}, "Mn 3d": {"electrons_per_atom": 4.9, "centre_eV": -3.87, "lower_mark_eV": -5.7, "upper_mark_eV": -1.1}, "O 2p": {"electrons_per_atom": 5.2, "centre_eV": -2.91, "lower_mark_eV": -5.3, "upper_mark_eV": -1.1}}, "shares_within_0.3_eV_of_the_valence_band_top_percent": {"O 2p": 57, "Mn 3d": 34, "Ba 5d": 2, "the rest": 7}, "shares_within_0.3_eV_of_the_conduction_band_bottom_percent": {"Mn 3d": 58, "O 2p": 32, "Ba 5d": 3, "the rest": 7}, "shares_of_the_highest_filled_state_percent": {"O 2p": 56, "Mn 3d": 32, "Ba 5d": 2, "the rest": 9}, "shares_of_the_lowest_empty_state_percent": {"Mn 3d": 60, "O 2p": 31, "Ba 5d": 4, "the rest": 5}}, "structure": {"cell": {"a": 5.688, "b": 9.361, "c": 9.896, "beta": 90.36}, "sites": [["Ba", "1a", 0, 0, 0], ["Ba", "1a", 0.4824, 0, 0.5004], ["Ba", "1b", 0.4953, 0.5, 0.8334], ["Ba", "1b", 0.9816, 0.5, 0.3304], ["Ba", "2c", 0.4821, 0.2624, 0.1687], ["Ba", "2c", 0.9828, 0.2202, 0.66], ["Mn", "2c", 0.0024, 0.1393, 0.3353], ["Mn", "2c", 0.4884, 0.1383, 0.833], ["Mn", "2c", 0.5044, 0.3591, 0.503], ["Mn", "2c", 0.987, 0.355, 0.9983], ["O", "1a", 0.2203, 0, 0.2588], ["O", "1a", 0.2698, 0, 0.7623], ["O", "1a", 0.4945, 0, 0.9781], ["O", "1a", 0.7032, 0, 0.7597], ["O", "1a", 0.9843, 0, 0.4801], ["O", "1b", 0.2043, 0.5, 0.054], ["O", "1b", 0.4827, 0.5, 0.3624], ["O", "1b", 0.7223, 0.5, 0.5842], ["O", "1b", 0.7691, 0.5, 0.0513], ["O", "2c", 0.2386, 0.2516, 0.9093], ["O", "2c", 0.2397, 0.2669, 0.4316], ["O", "2c", 0.4824, 0.2507, 0.672], ["O", "2c", 0.7378, 0.2512, 0.9085], ["O", "2c", 0.7373, 0.2344, 0.4048], ["O", "2c", 0.9803, 0.2407, 0.1699]], "relaxed_in": "r²SCAN+U (U = 1.7 eV on Mn)", "starting_structure": "a calculated one from the Materials Project"}, "ground_state": {"method": "r²SCAN+U", "program": "our DFT code", "energy_above_hull_meV_per_atom": 0, "magnetic_order": "antiferromagnetic"}, "notes_on_the_results": {"notes": ["The highest energy at which Ba 5p holds most of the states is −10.86 eV, and the next band begins 4.55 eV above that.", "The remaining notes are on the crystal's structure and ground state.", "The electrons with a U may settle in several states, and this is the lowest that a search found in this cell."]}, "run_times": {"this_property": ["Our DFT code, r²SCAN+U single point with density of states, 2 runs (37 atoms, 45 k-points, 360-point k-mesh for the density of states, spin-polarised): 14 to 15 min each on 16 vCPUs (AMD EPYC).", "Of these, the runs added for the analysis of the shells (methods run: r²SCAN+U) used 3.8 vCPU-hours.", "Of these, the runs added for the analysis of the band edges (methods run: r²SCAN+U) used 4.1 vCPU-hours.", "A calculation may also rest on runs that weren't added for it."]}}